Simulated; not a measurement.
{"formula": "Zr4Co2Zn5", "space_group": "P2/m", "property": "orbital make-up of the electronic states", "method": {"name": "r²SCAN, with Löwdin's projections of the states", "program": "our DFT code", "known_error": "In our tests on 61 crystals, our DFT code and VASP agreed within 0.05 eV on a centre and 1 point on a share nine times in ten, but another choice of orbitals often changes a share by 10 to 60% of itself, and typically moves a centre by 0.1 eV, or by 0.3 for an early metal's d and 0.7 for a metal's p."}, "notes": ["Our DFT code projects the states on free atoms' orbitals, made orthogonal by Löwdin's method, and our own script averages over energy, so counts and shares are approximate.", "A shell's centre is the mean energy of the middle 80% of its filled states, over all its element's atoms, and its marks are the means around their 10% and 90% points. Its count includes its share of the bonds, so a formally empty shell has one too.", "In our tests against measurement (in arXiv:1505.05245 and arXiv:2007.11150), r²SCAN put the d states of Zn and Cd 1.6 to 3.2 eV too high.", "Energies are from the Fermi level, and states are counted down to −12 eV, or −17 for Zr 4d and Zn 3d. A shell may have gaps between its marks, so its centre is a mean and needn't be a level. Weight in a distant band can pull a mark far out, and the centre too.", "Densities of states are of both spins, and are converged to about 5%, except beside narrow peaks and in dips. Those at the Fermi level are averaged over about 0.1 eV, so beside a steep edge they take in its tail.", "The rest of the states lies in shells that aren't named, such as most elements' outer s, or in no orbital, as between the atoms. Most metals' empty p shells aren't projected on, so their neighbours' counts and shares take in part of that weight.", "The remaining notes are on the crystal's structure and ground state.", "r²SCAN puts the magnetic metals Cr, Fe and Co too low in energy beside many of their compounds, so one that has been made can seem unstable, most of all where that element is among its competing phases.", "r²SCAN can give a metal moments that are too large, or that the real one lacks, and can choose the wrong order."], "structure": {"cell": {"a": 6.785, "b": 3.163, "c": 8.755, "beta": 93.14}, "sites": [["Zr", "2m", 0.2606, 0, 0.5498], ["Zr", "2m", 0.3451, 0, 0.1381], ["Co", "2n", 0.4364, 0.5, 0.3588], ["Zn", "1b", 0, 0.5, 0], ["Zn", "2n", 0.058, 0.5, 0.3016], ["Zn", "2n", 0.2963, 0.5, 0.8408]], "relaxed_in": "r²SCAN", "starting_structure": "a guess, made by putting other elements into a structure that a learned potential had relaxed, and scaling its cell"}, "values": {"filled_shells": {"Zr 4d": {"electrons_per_atom": 3.4, "centre_eV": -2.04, "lower_mark_eV": -4.7, "upper_mark_eV": -0.3}, "Co 3d": {"electrons_per_atom": 7.9, "centre_eV": -2.14, "lower_mark_eV": -3.4, "upper_mark_eV": -1.0}, "Zn 3d": {"electrons_per_atom": 9.9, "centre_eV": -7.26, "lower_mark_eV": -7.6, "upper_mark_eV": -6.9}}, "states_at_the_fermi_level_per_eV_per_atom": 0.62, "mean_states_per_eV_per_atom_in_ranges_from_the_fermi_level": {"−1.5 to 0 eV": 0.74, "−0.3 to 0 eV": 0.67, "0 to 0.3 eV": 0.6, "0 to 1.5 eV": 0.65}, "shares_at_the_fermi_level_percent": {"Zr 4d": 58, "Co 3d": 12, "Zn 3d": 1, "the rest": 29}, "states_at_the_fermi_level_per_eV_per_atom_of_its_element": {"Zr 4d": 0.98, "Co 3d": 0.42, "Zn 3d": 0.014}}, "ground_state": {"method": "r²SCAN", "program": "our DFT code", "energy_above_hull_meV_per_atom": 100, "magnetic_order": "antiferromagnetic"}, "notes_on_the_results": {"notes": ["Within 1.5 eV of the Fermi level the density of states, per eV and atom and averaged over about 0.1 eV, is highest (1.13) at the lower end of that range. Within 1.5 eV of the Fermi level it is lowest (0.51) at +1.30 eV."]}, "run_times": {"this_property": ["Our DFT code, r²SCAN single point with density of states (22 atoms, 132 k-points, 840-point k-mesh for the density of states, spin-polarised): 3.1 min on 16 vCPUs (AMD EPYC)."]}}